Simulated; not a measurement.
{"formula": "KHg5Cl11", "space_group": "C2/m", "property": "relaxed structure and formation energy", "method": {"name": "r²SCAN+rVV10", "program": "dft", "known_error": "On crystals of molecules or chains in our tests, it missed measured formation enthalpies by 0.07 eV per atom and volumes by 3% on average. Its competing phases and elements may have used any of our builds. Put on one zero, their energies agreed within 0.13 meV per atom in nine of ten, but about one magnetic run in fifty ended in another state."}, "notes": ["A learned potential took the relaxation's first steps, and DFT finished it. No distortion of lower symmetry was looked for, except any that an order of spins or orbitals brings, so the crystal may be unstable against one.", "The values with spin–orbit coupling rest on a further run, with no atom moved. All the others leave it out.", "The hull is built from a list of measured and predicted phases of these elements, in the same method. Most of those were relaxed by a learned potential and then loosely by DFT, which in a few left the potential's cell as it was.", "A label such as Hg1 counts that element's sites, in the structure's order.", "The formation energy is relative to bcc K, solid Hg and Cl₂ molecules.", "Our list of phases has no other structure of this formula, so none was compared.", "The relaxed crystal is itself among the listed phases, one from the Materials Project.", "The gap of a halide in r²SCAN+rVV10 is typically 25 to 35% too narrow, by our tests."], "structure": {"cell": {"a": 11.513, "b": 13.869, "c": 6.423, "beta": 117.82}, "sites": [["K", "2a", 0, 0, 0], ["Hg", "2b", 0, 0.5, 0], ["Hg", "8j", 0.1854, 0.1703, 0.6872], ["Cl", "2c", 0, 0, 0.5], ["Cl", "4i", 0.3494, 0, 0.6031], ["Cl", "8j", 0.0764, 0.2216, 0.2938], ["Cl", "8j", 0.2079, 0.3771, 0.9185]], "relaxed_in": "r²SCAN+rVV10", "before_relaxation": {"source": "a calculated one from the Materials Project", "space_group": "C2/m", "cell": {"a": 11.767, "b": 14.247, "c": 6.541, "beta": 118.02}, "sites": [["K", "2a", 0, 0, 0], ["Hg", "2b", 0, 0.5, 0], ["Hg", "8j", 0.1842, 0.168, 0.6852], ["Cl", "2c", 0, 0, 0.5], ["Cl", "4i", 0.35, 0, 0.6097], ["Cl", "8j", 0.0782, 0.2183, 0.2988], ["Cl", "8j", 0.2071, 0.376, 0.9257]]}}, "values": {"formation_energy_eV_per_atom": -1.026, "energy_above_hull_meV_per_atom": 0, "cohesive_energy_eV_per_atom": 2.15, "band_gap_eV": 3.01, "gap_is_direct": false, "least_direct_gap_eV": 3.29, "density_g_per_cm3": 5.24, "volume_Å3_per_atom": 26.67, "magnetic_order": "none", "formation_energy_with_spin_orbit_eV_per_atom": -1.022, "band_gap_with_spin_orbit_eV": 2.98, "least_direct_gap_with_spin_orbit_eV": 3.26, "dimensions_of_bonding": 1, "is_polar": false, "nearest_neighbours_Å": {"Hg–Cl": 2.32, "K–Cl": 3.21}, "neighbours": {"K": "10 Cl (2 at 3.21, 4 at 3.50 and 4 at 3.58 Å) [2 more Cl at 4.08 Å]", "Hg1": "6 Cl (2 at 2.32 and 4 at 3.17 Å, the nearest two 180° apart)", "Hg2": "7 Cl (2 at 2.33 to 2.35 and 5 at 3.03 to 3.22 Å, the nearest two 179° apart)", "Cl1": "4 Hg at 3.03 Å and 2 K at 3.21 Å", "Cl2": "3 Hg (1 at 2.32 and 2 at 3.22 Å)", "Cl3": "3 Hg (1 at 2.35, 1 at 3.08 and 1 at 3.15 Å) and 1 K at 3.50 Å", "Cl4": "3 Hg (1 at 2.33, 1 at 3.17 and 1 at 3.18 Å) and 1 K at 3.58 Å"}, "shortest_distances_of_other_pairs_Å": {"Hg–Hg": 3.8}, "lowest_mixture_of_other_formulas": [{"formula": "HgCl2", "space_group": "Pnma", "share_of_atoms": 0.706, "formation_energy_eV_per_atom": -0.845, "structure_is_from": "the Materials Project"}, {"formula": "KHgCl3", "space_group": "Pnma", "share_of_atoms": 0.294, "formation_energy_eV_per_atom": -1.458, "structure_is_by_analogy": true}], "energy_above_that_mixture_meV_per_atom": -1}, "notes_on_the_results": {"notes": ["Through its 6 Cl, Hg1 shares edges with 4 Hg, and corners with 4 Hg (Hg–Cl–Hg 131°). Through its 7 Cl, Hg2 shares a face with 1 Hg, edges with 4 Hg, and corners with 4 Hg. That count leaves out K.", "The strongest bonds, judged by their lengths, form chains and separate HgCl₂ groups, and the shortest contact between those is Hg–Cl at 3.08 Å. That joins two of one kind of part, and not parts of different kinds.", "No moments survive from a start with parallel spins.", "The band gap is indirect, from the zone-boundary point k = (0, 1, 0) to Γ. The least direct gap lies at a point near k = (0.13, 0, −0.05). Here k is in the reciprocal axes of the conventional cell."]}, "run_times": {"relaxation_and_ground_state": ["r²SCAN+rVV10 single point (17 atoms, 24 k-points, spin-polarised): 15 s on 16 vCPUs (Intel Xeon).", "r²SCAN+rVV10 single point (17 atoms, 18 k-points): 17 s on 4 vCPUs (Intel Xeon).", "r²SCAN+rVV10 relaxation, 2 runs (17 atoms): 11 s (24 k-points, 7 steps) and 15 s (90 k-points, 2 steps) on 16 vCPUs.", "r²SCAN+rVV10 single point with band energies, 3 runs (17 atoms, 24 k-points): from 7 s (bands at 10 k-points) to 19 s (bands at 35 k-points) on 16 vCPUs (Intel Xeon), summing to 45 s.", "r²SCAN+rVV10+SOC single point with band energies (17 atoms, 18 k-points, bands at 11 k-points): 25 s on 16 vCPUs (Intel Xeon).", "Together these used 31 vCPU-minutes."]}}